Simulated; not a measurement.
{"formula": "Ba2Mg3F10", "space_group": "C2/m", "property": "relaxed structure and formation energy", "method": {"name": "r²SCAN", "program": "dft", "known_error": "On oxides and halides in our tests, it missed measured formation enthalpies by 0.07 eV per atom and volumes by 1% on average. Its competing phases and elements may have used any of our builds. Put on one zero, their energies agreed within 0.13 meV per atom in nine of ten, but about one magnetic run in fifty ended in another state."}, "notes": ["A learned potential took the relaxation's first steps, and DFT finished it. No distortion of lower symmetry was looked for, except any that an order of spins or orbitals brings, so the crystal may be unstable against one.", "The hull is built from a list of measured and predicted phases of these elements, in the same method. Most of those were relaxed by a learned potential and then loosely by DFT, which in a few left the potential's cell as it was.", "A label such as Ba1 counts that element's sites, in the structure's order.", "The formation energy is relative to bcc Ba, hcp Mg and F₂ molecules.", "Our list of phases has no other structure of this formula, so none was compared.", "The gap of a halide in r²SCAN is typically 25 to 35% too narrow, by our tests."], "values": {"formation_energy_eV_per_atom": -3.988, "energy_above_hull_meV_per_atom": 0, "cohesive_energy_eV_per_atom": 5.19, "band_gap_eV": 8.2, "gap_is_direct": false, "least_direct_gap_eV": 8.23, "density_g_per_cm3": 4.51, "volume_Å3_per_atom": 13.19, "magnetic_order": "none", "dimensions_of_bonding": 3, "is_polar": false, "nearest_neighbours_Å": {"Mg–F": 1.93, "Ba–F": 2.6}, "neighbours": {"Ba1": "12 F at 2.72 to 3.02 Å [BaF₁₂ cuboctahedron]", "Ba2": "12 F at 2.60 to 3.12 Å [1 more F at 3.45 Å]", "Mg1, Mg2 and Mg3": "6 F at 1.93 to 2.10 Å [MgF₆ octahedron, angles 81 to 100°]", "F1": "2 Mg at 2.04 Å (180° apart) and 4 Ba (2 at 3.02 and 2 at 3.12 Å)", "F2": "2 Mg at 2.01 Å (99° apart) and 2 Ba at 2.73 Å", "F3": "2 Mg at 1.97 Å (96° apart) and 1 Ba at 2.81 Å", "F4": "1 Mg at 1.94 Å and 4 Ba (1 at 2.76, 1 at 2.93 and 2 at 3.01 Å)", "F5": "2 Mg at 1.97 and 2.10 Å (173° apart) and 3 Ba (1 at 2.96 and 2 at 2.98 Å)", "F6": "3 Mg (1 at 1.97 and 2 at 2.00 Å)", "F7": "2 Mg at 1.96 and 1.98 Å (130° apart) and 2 Ba at 2.79 and 2.82 Å", "F8": "1 Mg at 1.93 Å and 3 Ba (1 at 2.60, 1 at 2.72 and 1 at 2.80 Å)"}, "shortest_distances_of_other_pairs_Å": {"Mg–Mg": 2.92, "Ba–Mg": 3.53, "Ba–Ba": 3.99}, "lowest_mixture_of_other_formulas": [{"formula": "Ba6Mg11F34", "space_group": "P-1", "share_of_atoms": 0.567, "formation_energy_eV_per_atom": -3.969, "structure_is_from": "the Materials Project"}, {"formula": "Ba6Mg7F26", "space_group": "Immm", "share_of_atoms": 0.433, "formation_energy_eV_per_atom": -4.008, "structure_is_from": "the Materials Project"}], "energy_above_that_mixture_meV_per_atom": -3}, "structure": {"cell": {"a": 18.487, "b": 5.931, "c": 7.783, "beta": 112}, "sites": [["Ba", "4i", 0.1143, 0, 0.7203], ["Ba", "4i", 0.2172, 0, 0.3154], ["Mg", "4g", 0, 0.2465, 0], ["Mg", "4i", 0.3227, 0, 0.984], ["Mg", "4i", 0.4262, 0, 0.5456], ["F", "4e", 0.25, 0.25, 0], ["F", "4h", 0, 0.2805, 0.5], ["F", "4i", 0.0168, 0, 0.1801], ["F", "4i", 0.2634, 0, 0.7195], ["F", "4i", 0.3664, 0, 0.2566], ["F", "4i", 0.4781, 0, 0.8179], ["F", "8j", 0.1107, 0.2473, 0.0263], ["F", "8j", 0.148, 0.262, 0.4736]], "relaxed_in": "r²SCAN", "before_relaxation": {"source": "a calculated one from the Materials Project", "space_group": "C2/m", "cell": {"a": 18.504, "b": 5.94, "c": 7.795, "beta": 112.09}, "sites": [["Ba", "4i", 0.1141, 0, 0.7201], ["Ba", "4i", 0.2172, 0, 0.3143], ["Mg", "4g", 0, 0.2468, 0], ["Mg", "4i", 0.323, 0, 0.985], ["Mg", "4i", 0.426, 0, 0.5457], ["F", "4e", 0.25, 0.25, 0], ["F", "4h", 0, 0.2813, 0.5], ["F", "4i", 0.0175, 0, 0.1801], ["F", "4i", 0.2639, 0, 0.7205], ["F", "4i", 0.3665, 0, 0.257], ["F", "4i", 0.4778, 0, 0.8178], ["F", "8j", 0.1103, 0.248, 0.0249], ["F", "8j", 0.148, 0.2626, 0.4737]]}}, "notes_on_the_results": {"notes": ["Through its 12 F, Ba1 shares faces with 4 Ba and 5 Mg, edges with 1 Ba and 2 Mg, and corners with 4 Ba and 2 Mg. Through its 12 F, Ba2 shares faces with 6 Ba and 4 Mg, and corners with 4 Ba and 5 Mg. Through its 6 F, Mg1 shares edges with 2 Ba and 2 Mg, and corners with 2 Ba and 4 Mg (Mg–F–Mg 130°). Through its 6 F, Mg2 shares faces with 6 Ba, and corners with 1 Ba and 5 Mg (Mg–F–Mg 130 to 180°). Through its 6 F, Mg3 shares faces with 3 Ba, an edge with 1 Mg, and corners with 4 Ba and 3 Mg (Mg–F–Mg 130 to 173°).", "The relaxed crystal is itself among the listed phases, one from the Materials Project, and the Materials Project or the COD lists a sample in its space group.", "No moments survive from a start with parallel spins.", "The band gap is indirect, from the zone-boundary point k = (1, 0, −0.5) to Γ. The least direct gap lies at Γ. Here k is in the reciprocal axes of the conventional cell."]}, "run_times": {"relaxation_and_ground_state": ["r²SCAN single point, 2 runs (30 atoms): 9 s (24 k-points, spin-polarised) and 12 s (120 k-points) on 16 vCPUs (AMD EPYC).", "r²SCAN relaxation (30 atoms, 24 k-points, 4 steps): 7 s on 16 vCPUs (Intel Xeon).", "r²SCAN single point with band energies, 2 runs (30 atoms, 24 k-points): 10 s (bands at 27 k-points) and 11 s (bands at 63 k-points) on 16 vCPUs.", "Together these used 13 vCPU-minutes."]}}